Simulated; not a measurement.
{"conductor": "Ru2Al3 (Os2Al3 type)", "grain_boundary": "asymmetric 44° boundary (1 0 1)/(4 3 -5)", "series": ["Asymmetric high-angle grain boundaries in Ru2Al3 (Os2Al3 type)"], "method_of_the_energies": "Plane-wave PAW DFT in our DFT code, at 0 K, without vibrations or spin–orbit coupling. The periodic cell has 255 atoms, and two boundaries about 16 Å apart, which an inversion makes alike. r²SCAN relaxed its atoms (to 0.015 eV/Å, on a coarser mesh, and without the program's test for saddles) and its third vector. The energies are single points on a mesh of 18 k-points in the whole zone, in a single layer along the normal, with a Gaussian smearing of 0.15 eV extrapolated to none, and with the search for lower electronic states on. Those in PBEsol and RPBE are on r²SCAN's structures, scaled evenly to each method's own bulk volume. The plane waves fade out smoothly around 450 eV in r²SCAN, 450 eV in PBEsol and 450 eV in RPBE. The boundary's energy is the excess over the perfect crystal, on the same k-points in the plane, so that much of their error cancels.", "method_of_the_resistance": "Landauer transmission at zero bias between two semi-infinite perfect crystals, from plane-wave PAW DFT in our DFT code, in r²SCAN, PBEsol and LAK (the meta-GGA of Lebeda, Aschebrock and Kümmel), all on one structure. The junction's potential comes from a slab of 380 atoms, with about 15 Å or more of each crystal, k-points that span 38 Å or more, a Gaussian smearing of 0.1 eV and no search for lower electronic states. Each crystal's potential comes from a bulk run of its own. The plane waves fade out smoothly around 450 eV in r²SCAN, 360 eV in PBEsol and 570 eV in LAK. The conductance per area, G, is averaged over the electrons' energies at 300 K, with the atoms at rest, and is summed over 50 inequivalent k-points in r²SCAN, on a fixed mesh of 12×8. With G₁ and G₂ the perfect crystals' ballistic conductances, the specific resistance is 1/G − (1/G₁ + 1/G₂)/2, a formula that takes the arriving electrons' directions to be randomised. 1 fΩ m² is 10⁻¹⁵ Ω m². The junction is one boundary of the periodic cell, cut midway to the next on each side, and not relaxed again. The program's second, refined self-consistent run was left out.", "structure_found_by": "Learned potentials only proposed the structures. 4 independent searches, and one more from their best, made 15,729 trials on the learned NEP89 and PET-MAD-XS, many with annealing, that varied the grains' slide and the boundary's number of atoms, and exchanged unlike atoms, at the crystal's own composition. The learned PET-MAD ranked the best, and another learned potential annealed the lowest again. r²SCAN relaxed 10 candidates, and this is the lowest that ended soundly, as the relaxation's mesh ranked them. No larger repeat was tried, and the search kept the boundary to a layer about 10 Å thick.", "tests": "These tests began from our usual meshes, which have a single layer of k-points along the normal. We tested one randomly drawn high-angle boundary in each of nine conductors, in r²SCAN. Grains about 1.7 times as thick changed the energy by at most 3%. Outside MoSi2, they changed the resistance by 4% in Cu and by under 2% in the rest. In six, 18 Å of each crystal in place of 11, and a finer sum over k-points, each changed the resistance by under 1%. MoSi2's changed by 7% with a longer slab and by 2% with a finer sum. Searches twice as long, from other seeds, changed the energy by at most 1.9% for eight boundaries in elemental metals and eight in compounds, but two of their resistances by 5 and 9%. For one boundary each in CoAl, RhAl, IrAl, NiSi and NiSi2, 22 Å of each crystal in place of 15 changed the resistance by at most 0.4%, though a crystal's potential had strayed by up to 0.5 eV. On 15 ordered grain boundaries in 11 conductors, 25 Å of each crystal in the slab changed the resistance by at most 0.5%. As a second code, SIESTA with TBtrans repeated 21 of our smaller general boundaries and faults in PBEsol, on the same structures and by the same formula. Of those, 9 had guests, and all were drawn at random. Our DFT code's whole resistance differed from SIESTA's by a median 0.9%, and by at most 19%.", "lab_check": "We found no usable measurement of the resistance of a boundary or fault in such a compound. On elemental metals' clean boundaries this method missed its lab check, as in earlier studies, since real polycrystals resisted up to several times as much. These energies haven't been compared with measurements.", "geometry": {"chosen": "At random, from the boundaries with unlike planes on the two sides that fit a small periodic cell, are turned by over 15° and lie over 10° from a symmetric one. It stands for a general boundary, but isn't a draw from a real film's.", "lower grain": {"plane": "(1 0 1)", "along_x": "[1 -3 -1]"}, "upper grain": {"plane": "(4 3 -5)", "along_x": "[1 -3 -1]"}, "disorientation_deg": 44, "that_smallest_equivalent_rotation's_axis_from_the_boundary's_normal_deg": 90, "largest_strain_of_either_grain_in_the_plane_percent": 0.0, "r²SCAN_lattice_constants_A": [3.077, 3.077, 14.286]}, "energy_J_m2": {"r²SCAN": 1.71, "PBEsol": 1.59, "RPBE": 1.43}, "resistance": {"r²SCAN": {"specific_resistance_fOhm_m2": 2.36, "conductance_per_fOhm_m2": 0.2286, "perfect_crystal's_ballistic_conductance_per_fOhm_m2": {"lower grain": 0.481, "upper grain": 0.51}, "percent_of_channels_reflected": {"lower grain": 52.5, "upper grain": 55.2}, "percent_that_must_reflect_for_want_of_a_channel_at_the_same_wavevector_of_this_cell": {"lower grain": 4.0, "upper grain": 9.0}, "change_in_the_resistance_on_every_other_k_point_percent": -0.8}, "PBEsol": {"specific_resistance_fOhm_m2": 2.27, "conductance_per_fOhm_m2": 0.2337, "perfect_crystal's_ballistic_conductance_per_fOhm_m2": {"lower grain": 0.485, "upper grain": 0.514}, "percent_of_channels_reflected": {"lower grain": 51.8, "upper grain": 54.5}, "percent_that_must_reflect_for_want_of_a_channel_at_the_same_wavevector_of_this_cell": {"lower grain": 4.0, "upper grain": 10.0}, "change_in_the_resistance_on_every_other_k_point_percent": -0.6}, "LAK": {"specific_resistance_fOhm_m2": 2.47, "conductance_per_fOhm_m2": 0.2218, "perfect_crystal's_ballistic_conductance_per_fOhm_m2": {"lower grain": 0.476, "upper grain": 0.508}, "percent_of_channels_reflected": {"lower grain": 53.4, "upper grain": 56.3}, "percent_that_must_reflect_for_want_of_a_channel_at_the_same_wavevector_of_this_cell": {"lower grain": 3.0, "upper grain": 10.0}, "change_in_the_resistance_on_every_other_k_point_percent": -0.7}}, "its_range_across_methods_as_percent_of_their_mean": 8.4, "resistivity_that_one_such_boundary_across_a_line_every_10_nm_would_add_uOhm_cm": {"r²SCAN": 23.6, "PBEsol": 22.7, "LAK": 24.7}, "resistance_over_that_of_a_wall_that_scatters_every_electron_at_random": {"r²SCAN": 1.2, "PBEsol": 1.1, "LAK": 1.2}, "copper_by_the_same_methods": {"of": "the mean of six asymmetric high-angle grain boundaries", "specific_resistance_fOhm_m2": {"r²SCAN": 0.185, "PBEsol": 0.184, "LAK": 0.19}, "this_one's_over_that": {"r²SCAN": 13, "PBEsol": 12, "LAK": 13}}, "another_form_of_this_boundary": {"about": "In r²SCAN, the highest form on which one of the searches ended, as the relaxation's mesh ranked them.", "energy_J_m2": 1.71, "specific_resistance_fOhm_m2": 2.43}, "the_boundary": {"about": "In r²SCAN, against the perfect crystal with as many atoms. An atom is disturbed if its dozen or so nearest neighbours lie, as a root mean square, over 0.25 Å from their places on either side, where one of the wrong element counts as missing.", "repeat's_area_A2": 112.4, "excess_volume_A3_per_A2": 0.35, "disturbed_atoms_per_nm2": 42.7, "thickness_of_their_layer_A": 8.3, "change_in_pairs_within_2.94_A_per_nm2": {"Al–Al": 3.6, "Al–Ru": -15.1, "Ru–Ru": 6.2}, "shortest_distances_A": {"Al–Al": {"here": 2.57, "in_the_bulk": 2.7}, "Al–Ru": {"here": 2.36, "in_the_bulk": 2.51}, "Ru–Ru": {"here": 2.6, "in_the_bulk": 3.02}}, "roomiest_hole's_distance_to_its_atoms_A": {"here": 2.12, "in_the_bulk": 1.73}}, "structure": {"repeat_in_the_plane_A": [[8.6425, 0.0, 0.0], [0.4259, 13.0076, 0.0]], "lower_crystal": {"fills_the_heights_below_A": 0.0, "vectors_A": [[-1.6433, 2.6015, 0.0], [-6.9992, -2.6015, 0.0], [0.5478, 0.346, 3.0081]], "atoms_A": [["Al", 10.438, 10.233, -1.504], ["Al", 0.92, 4.221, 0.921], ["Al", 8.149, 8.787, -0.921], ["Ru", 3.285, 5.715, 0.318], ["Ru", 5.784, 7.293, -0.318]]}, "atoms_between_A": [["Ru", 3.274, 5.711, 0.276], ["Ru", 4.941, 3.115, 0.293], ["Ru", 6.577, 0.52, 0.319], ["Ru", 8.649, 10.915, 0.349], ["Ru", 1.639, 8.315, 0.36], ["Al", 0.919, 4.211, 0.88], ["Al", 2.553, 1.6, 0.885], ["Al", 7.926, 6.829, 0.917], ["Al", 4.621, 12.03, 0.929], ["Al", 6.278, 9.435, 0.939], ["Al", 5.636, 5.355, 1.477], ["Al", 7.255, 2.767, 1.492], ["Al", 3.996, 7.983, 1.513], ["Al", 0.256, 0.164, 1.523], ["Al", 2.328, 10.582, 1.561], ["Al", 3.342, 3.9, 2.028], ["Al", 4.96, 1.357, 2.068], ["Al", 1.679, 6.519, 2.076], ["Al", 7.052, 11.727, 2.084], ["Al", 8.698, 9.113, 2.139], ["Ru", 0.983, 2.437, 2.649], ["Ru", 7.991, 5.042, 2.658], ["Ru", 4.685, 10.243, 2.69], ["Ru", 3.032, 12.863, 2.693], ["Ru", 6.371, 7.653, 2.727], ["Ru", 3.832, 6.038, 3.244], ["Ru", 7.058, 0.847, 3.347], ["Ru", 5.419, 3.456, 3.369], ["Ru", 2.225, 8.603, 3.406], ["Ru", 0.503, 11.229, 3.41], ["Al", 1.517, 4.565, 3.86], ["Al", 5.189, 12.417, 3.87], ["Al", 3.127, 2.022, 3.955], ["Al", 6.856, 9.79, 3.966], ["Al", 8.489, 7.097, 3.995], ["Al", 7.809, 3.085, 4.305], ["Al", 6.096, 5.767, 4.324], ["Al", 0.822, 0.478, 4.447], ["Al", 2.845, 10.954, 4.508], ["Al", 4.584, 8.339, 4.508], ["Al", 2.536, 6.777, 5.135], ["Al", 0.708, 9.369, 5.145], ["Al", 7.449, 12.26, 5.225], ["Al", 3.896, 4.359, 5.254], ["Al", 5.437, 1.733, 5.307], ["Ru", 5.145, 10.618, 5.622], ["Ru", 1.454, 2.862, 5.644], ["Ru", 3.274, 0.195, 5.71], ["Ru", 6.874, 7.818, 5.835], ["Ru", 6.377, 4.066, 6.129], ["Ru", 7.753, 1.454, 6.242], ["Ru", 0.933, 11.533, 6.426], ["Al", 8.735, 4.761, 6.43], ["Ru", 2.745, 8.749, 6.596], ["Al", 7.349, 10.103, 6.628], ["Al", 0.521, 7.317, 6.856], ["Al", 1.336, 0.749, 7.034], ["Ru", 2.489, 5.453, 7.227], ["Al", 3.237, 11.14, 7.284], ["Al", 3.014, 2.711, 7.431], ["Al", 4.915, 7.272, 7.525], ["Al", 5.501, 12.333, 7.73], ["Ru", 5.266, 1.865, 7.858], ["Al", 4.875, 4.557, 7.907], ["Ru", 5.283, 9.7, 8.048], ["Ru", 7.26, 5.838, 8.284], ["Al", 7.365, 3.256, 8.364], ["Al", 1.113, 9.759, 8.433], ["Al", 7.386, 0.527, 8.467], ["Al", 7.412, 8.374, 8.653], ["Ru", 7.721, 11.096, 8.732], ["Ru", 0.917, 2.083, 8.978], ["Ru", 1.247, 7.402, 9.148], ["Al", 1.435, 12.349, 9.161], ["Al", 0.993, 4.769, 9.173], ["Al", 3.461, 8.87, 9.526], ["Al", 3.37, 6.19, 9.611], ["Al", 3.294, 1.022, 9.654], ["Ru", 3.402, 3.67, 9.693], ["Ru", 3.708, 11.426, 9.712], ["Ru", 5.61, 7.645, 10.207], ["Al", 5.58, 2.504, 10.255], ["Ru", 5.643, -0.001, 10.275], ["Al", 5.778, 5.184, 10.296], ["Al", 5.917, 10.28, 10.428], ["Ru", 7.884, 3.988, 10.805], ["Al", 8.047, 6.641, 10.847], ["Al", 7.982, 1.48, 10.888], ["Ru", 8.272, 9.275, 10.922], ["Al", 8.193, 11.825, 10.991], ["Al", 1.954, 10.726, 11.4], ["Ru", 1.48, 0.262, 11.445], ["Al", 1.613, 2.908, 11.462], ["Al", 1.744, 8.067, 11.493], ["Ru", 1.773, 5.55, 11.51], ["Ru", 4.056, 9.539, 12.04], ["Al", 3.908, 4.359, 12.072], ["Ru", 3.977, 1.861, 12.095], ["Al", 4.128, 7.036, 12.11], ["Al", 4.253, 12.221, 12.114], ["Al", 6.44, 8.496, 12.635], ["Ru", 6.279, 5.86, 12.653], ["Al", 6.115, 0.66, 12.658], ["Al", 6.328, 3.347, 12.702], ["Ru", 6.585, 11.148, 12.742], ["Ru", 8.475, 2.16, 13.252], ["Al", 8.618, 4.791, 13.263], ["Al", 8.743, 9.952, 13.272], ["Ru", 8.772, 7.428, 13.308], ["Al", 8.972, 12.661, 13.346], ["Ru", 2.444, 11.434, 13.851], ["Al", 2.26, 6.231, 13.873], ["Al", 2.187, 1.078, 13.878], ["Ru", 2.322, 3.722, 13.905], ["Al", 2.508, 8.927, 13.92], ["Ru", 4.649, 7.734, 14.465], ["Al", 4.463, 2.534, 14.471], ["Al", 4.781, 10.378, 14.48], ["Al", 4.693, 5.225, 14.503], ["Ru", 4.529, 0.024, 14.511], ["Ru", 6.828, 4.026, 15.065], ["Al", 7.081, 11.826, 15.097], ["Al", 6.981, 6.671, 15.104], ["Ru", 7.134, 9.315, 15.106], ["Al", 6.888, 1.515, 15.107], ["Al", 0.622, 8.11, 15.672], ["Ru", 0.391, 0.325, 15.68], ["Al", 0.534, 2.958, 15.692], ["Ru", 0.677, 5.59, 15.703], ["Al", 0.872, 10.813, 15.712]], "upper_crystal": {"fills_the_heights_above_A": 15.993, "vectors_A": [[-8.6425, 0.0, 0.0], [-0.4259, -13.0076, 0.0], [2.1911, -3.7113, 0.6016]], "atoms_A": [["Al", 0.534, 2.958, 15.692], ["Al", -8.984, -3.055, 13.267], ["Al", -1.755, 1.511, 15.109], ["Ru", -6.619, -1.561, 13.869], ["Ru", -4.12, 0.017, 14.506]]}}, "run_times": ["r²SCAN relaxation of the bulk, in our DFT code (5 atoms): 13 s on one H100.", "search for the boundary's low forms, on the learned potentials NEP89, PET-MAD-XS and PET-MAD, 5 runs: 6,215 to 6,282 s each on 32 vCPUs (AMD EPYC).", "anneals by molecular dynamics, and relaxations with a learned potential, and not DFT, 3 runs (255 to 275 atoms): 521 to 785 s each on one shared H100.", "r²SCAN relaxation of a form of the boundary, in our DFT code, 10 runs (255 to 275 atoms): 110 to 350 s each on 16 vCPUs (AMD EPYC 9755, AMD EPYC 9R45, Intel Xeon 6975P-C, Intel Xeon Platinum 8488C).", "r²SCAN single points of the grains' perfect crystals, in our DFT code (5 atoms): 12 s on 16 vCPUs (Intel Xeon 6975P-C).", "r²SCAN single point of the bicrystal, in our DFT code, 2 runs (255 to 270 atoms): 75 to 93 s each on one H100.", "r²SCAN single points of the grains' perfect crystals, in our DFT code (5 atoms): 16 s on one H100.", "PBEsol relaxation of the bulk, in our DFT code (5 atoms): 146 s on 16 vCPUs (Intel Xeon).", "PBEsol single point of the bicrystal, in our DFT code (255 atoms): 38 s on one H100.", "PBEsol single points of the grains' perfect crystals, in our DFT code (5 atoms): 74 s on 16 vCPUs (AMD EPYC 9755).", "RPBE relaxation of the bulk, in our DFT code (5 atoms): 137 s on 16 vCPUs (Intel Xeon).", "RPBE single point of the bicrystal, in our DFT code (255 atoms): 57 s on one H100.", "RPBE single points of the grains' perfect crystals, in our DFT code (5 atoms): 11 s on one H100.", "r²SCAN transmission in our DFT code, 2 runs (380 to 385 atoms): 172 to 176 s each on one H100.", "PBEsol transmission in our DFT code (380 atoms): 178 s on one H100.", "LAK transmission in our DFT code (380 atoms): 233 s on one H100."]}